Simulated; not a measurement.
{"formula": "Y5Ir19Si12", "space_group": "P-62m", "property": "electric field gradients and quadrupole couplings", "method": {"name": "r²SCAN", "program": "dft", "known_error": "These runs use's own PAW data, which differ from the ground state's."}, "notes": ["The gradients are for atoms at rest. Vzz is the tensor's principal value of largest size. A coupling is the size of eQVzz/h, for the isotope's tabulated quadrupole moment Q (Stone, IAEA, INDC(NDS)-0833, 2021). A site's number counts its element's sites in the structure's order.", "Spin–orbit coupling is left out, which can move the gradients at and beside Ir. In our tests it moved some heavy elements' by next to nothing, and Bi's in Bi₂Se₃ by over half."], "caution": "Some of these results are doubtful; see the notes after them.", "structure": {"cell": {"a": 12.75, "c": 3.964}, "sites": [["Y", "2c", "1/3", "2/3", 0], ["Y", "3g", 0.1854, 0, 0.5], ["Ir", "1a", 0, 0, 0], ["Ir", "3f", 0.5532, 0, 0], ["Ir", "3g", 0.7173, 0, 0.5], ["Ir", "6j", 0.1829, 0.8057, 0], ["Ir", "6k", 0.1263, 0.4883, 0.5], ["Si", "3f", 0.3691, 0, 0], ["Si", "3f", 0.8183, 0, 0], ["Si", "6k", 0.1687, 0.6886, 0.5]], "relaxed_in": "r²SCAN", "starting_structure": "a guess, made by putting other elements into another crystal's structure, and relaxing or resizing it with learned potentials"}, "values": {"sites": {"Y1": {"Vzz_1e21_V_per_m2": -1.4, "asymmetry": 0.0}, "Y2": {"Vzz_1e21_V_per_m2": 1.98, "asymmetry": 0.85}, "Ir1": {"Vzz_1e21_V_per_m2": 62.1, "asymmetry": 0.0, "Vzz_axis": "along c", "isotope": "191Ir", "quadrupole_coupling_size_MHz": 1226, "highest_NQR_line_MHz": 613}, "Ir2": {"Vzz_1e21_V_per_m2": -11.8, "asymmetry": 0.71, "Vzz_axis": "at right angles to c (towards a neighbouring Si)", "isotope": "191Ir", "quadrupole_coupling_size_MHz": 234, "highest_NQR_line_MHz": 126}, "Ir3": {"Vzz_1e21_V_per_m2": 5.63, "asymmetry": 0.27, "Vzz_axis": "at right angles to c", "isotope": "191Ir", "quadrupole_coupling_size_MHz": 111, "highest_NQR_line_MHz": 56.2}, "Ir4": {"Vzz_1e21_V_per_m2": 6.56, "asymmetry": 0.94, "Vzz_axis": "at right angles to c", "isotope": "191Ir", "quadrupole_coupling_size_MHz": 130, "highest_NQR_line_MHz": 73.6}, "Ir5": {"Vzz_1e21_V_per_m2": -7.98, "asymmetry": 0.66, "Vzz_axis": "at right angles to c", "isotope": "191Ir", "quadrupole_coupling_size_MHz": 157, "highest_NQR_line_MHz": 84.2}, "Si1": {"Vzz_1e21_V_per_m2": 1.79, "asymmetry": 0.26}, "Si2": {"Vzz_1e21_V_per_m2": -2.54, "asymmetry": 0.65}, "Si3": {"Vzz_1e21_V_per_m2": -2.38, "asymmetry": 0.92}}}, "ground_state": {"method": "r²SCAN", "program": "dft", "energy_above_hull_meV_per_atom": 0, "magnetic_order": "none"}, "notes_on_the_results": {"notes": ["At Ir5, a coarser mesh of k-points changes the gradient by 5%.", "By Löwdin's projections in the DFT code, Ir1's d orbitals hold 8.26 electrons, and dxy + dx²−y² − (dxz + dyz)/2 − dz² is −0.17, with z along the axis of Vzz; Ir2's d orbitals hold 8.04 electrons, and dxy + dx²−y² − (dxz + dyz)/2 − dz² is +0.02, with z along the axis of Vzz; Ir5's d orbitals hold 8.08 electrons, and dxy + dx²−y² − (dxz + dyz)/2 − dz² is −0.02, with z along the axis of Vzz. These counts move charge from anions to cations, so they compare only between sites with like neighbours, and to about 0.03 electron. A positive imbalance makes Vzz more positive, but uneven p orbitals, which aren't counted, often outweigh it.", "The gradient at Ir1, Ir2, Ir3, Ir4 and Ir5 is less sure than the known error says.", "At Y1, Y2, Si1, Si2 and Si3, a coarser mesh of k-points may change the gradient by up to a quarter, or by 0.04 × 10²¹ V/m² where it is small.", "Where the asymmetry is near 1, Vzz's sign and axis say little."]}, "run_times": {"this_property": ["r²SCAN single point with electric field gradients (36 atoms, 208 k-points): 3.2 min on 4 vCPUs (Intel Xeon).", "r²SCAN single point with electric field gradients on a coarser k-mesh as a check (36 atoms, 176 k-points): 84 s on 4 vCPUs (Intel Xeon).", "r²SCAN single point (36 atoms, 208 k-points): 1.7 min on 16 vCPUs (Intel Xeon).", "Together these used 46 vCPU-minutes."]}}